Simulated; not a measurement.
{"property": "XPS core-level shifts at a defect", "host": "α-quartz SiO₂", "formula": "SiO2", "space_group": "P3_221", "defect": "F on a site of O", "symbol": "F_O(-1)", "charge": -1, "series": ["Core-level shifts of F in α-quartz SiO₂", "Core-level shifts of the host's atoms around a guest on a site of O in α-quartz SiO₂"], "method": "Every value is calculated by DFT, and not measured, in the plane-wave PAW program VASP 6.6.1. The cell has 144 sites, on a lattice from r²SCAN in our DFT code, with one mean-value k-point, a cutoff of 410 eV and the PAW files F, O and Si_GW. The start is the lowest state of this charge in an earlier search of many sites, shapes and spins, in r²SCAN and HSE06. Its relaxation is in the meta-GGA r²SCAN, as a closed shell. That state's bonds, charges and core levels are used to choose at most three atoms, within 5.5 Å of the defect. On that structure, r²SCAN, the screened hybrid HSE06 and the GGA PBEsol give each one's binding energy as the difference of two total energies (ΔSCF), without and with a whole core hole. Its electron leaves the cell, the valence electrons relax, and the atoms and the other core electrons are held. The hole has no spin, and there is no spin–orbit coupling. Such an energy holds a constant of the PAW file, so only its shift is given, from a reference in the same supercell. Our own code aligns each cell with the perfect one by its far atoms' core levels, and takes out the potential of a charged defect's images, as Kumagai and Oba's point charges (Phys. Rev. B 89, 195205) in the crystal's calculated static permittivity. Bader charges are from critic2, with the smooth valence density summed in the whole density's basins, so they can differ from all-electron ones. The warm-ups start from neutral atoms' density, which in a charged cell draws a harmless warning from VASP's mixer (BRMIX).", "definitions": "A positive shift is to a higher binding energy. It's that between two peaks of one sample, with one Fermi level, in the limit of few defects. A defect that moves the Fermi level also moves all the peaks together, which isn't counted. A charged defect's own potential is counted, with no screening by free carriers or by a nearby defect of the other sign. The initial-state part is from the Kohn–Sham core level in the ground state, and the screening part is the rest, which is negative where the electrons screen the hole better than at the reference. The final state is the one that an SCF with a closed shell reached, and there are no satellites, widths or intensities. Few atoms lie beside a dilute defect, so a shift doesn't show that its peak could be seen. A small v is a vacancy.", "lab_check": "This method missed its lab check, whose mark was a mean miss of 25%. On 36 shifts of a host's atom with one or two known bonds changed, r²SCAN's mean miss was 0.63 eV, or 56% of the measured shifts' mean size (59% in HSE06 and 52% in PBEsol). Of the 34 that were measured at 0.3 eV or more, it gave 33 the right sign and 1 almost no shift, but it gave the smaller shift of Si–H in silicon the wrong sign. All are lines of O, C, Si, Ge or As, so no metal's line was checked, and none was measured at a lone defect in a bulk crystal. They are of the same bond at a surface, at an interface or in a film, where its strain, screening and charge differ. Our shift was too large in 13 of the 14 where our defect was charged (mostly O–H), and too small in 15 of the 22 where it was neutral. On 6 shifts between two forms of a guest, mostly in heavily doped or implanted samples, r²SCAN's mean miss was 2.55 eV (89%), with every sign right. Most of that miss is from two shifts in SiO₂ between forms of opposite charge, which it made about 2.5 times too large.", "known_error": "In our tests in r²SCAN, a cell about twice as large moved 35 shifts at 16 charged defects by a mean 0.02 eV (1.5% of their mean size) and at most 0.08, and 12 shifts at 6 neutral ones by a mean 0.04 eV (6%) and at most 0.15, at a deep defect in silicon. A cutoff of 600 eV with harder PAW files for the light elements moved 20 shifts by a mean 0.01 eV (0.7%). Like atoms' core levels in the perfect cells differ by up to 0.04 eV, and mostly by under 0.01, so a shift of under 0.1 eV means little. Searching 61 defects again, with three times the random moves, found a lower state at 7 of their 183 stable charges (4%).", "notes": ["In our tests on a few gas molecules, the frozen core of this PAW file for Si made Si 2p shifts about 10% larger than all-electron ΔSCF's in PySCF with bonds to F or Cl, and about 20% with bonds to O."], "lines": [{"line": "F 1s", "atom": "F1", "which": "the defect's own F", "neighbours_in_r²SCAN": "1 Si at 1.72 Å", "Bader_charge_in_r²SCAN_e": -0.89, "against": "the line of F_O(+1) in the same crystal", "shift_eV": {"r²SCAN": -7.16, "HSE06": -7.22, "PBEsol": -6.95}, "agreement_between_methods": "The three methods agree on the sign. They span 0.27 eV, or 4% of their mean size.", "parts_in_r²SCAN_eV": {"initial_state": -6.75, "screening": -0.41}, "alignment_and_images_included_in_r²SCAN_eV": -1.44, "reference_sites_in_r²SCAN": [{"neighbours": "2 Si at 1.74 to 1.77 Å", "Bader_charge_e": -0.88}]}, {"line": "Si 2p", "atom": "Si2", "which": "the Si whose bonds the defect changes most, or one of several such, which is on or near a site of its own, 1.2 Å from the nearest part of the defect", "neighbours_in_r²SCAN": "3 O at 1.67 to 1.74 Å, 1 F at 1.72 Å and 1 Si at 2.41 Å", "Bader_charge_in_r²SCAN_e": 2.87, "against": "the line of Si in the perfect crystal", "shift_eV": {"r²SCAN": -1.92, "HSE06": -1.89, "PBEsol": -1.84}, "agreement_between_methods": "The three methods agree on the sign. They span 0.08 eV, or 4% of their mean size.", "parts_in_r²SCAN_eV": {"initial_state": -1.37, "screening": -0.55}, "alignment_and_images_included_in_r²SCAN_eV": -0.71, "reference_sites_in_r²SCAN": [{"neighbours": "4 O at 1.61 to 1.62 Å", "Bader_charge_e": 3.23}]}, {"line": "O 1s", "atom": "O5", "which": "of the O at and around the defect, the one with the largest initial-state shift, which is on or near a site of its own, 2.4 Å from the nearest part of the defect", "neighbours_in_r²SCAN": "2 Si at 1.59 to 1.74 Å", "Bader_charge_in_r²SCAN_e": -1.61, "against": "the line of O in the perfect crystal", "shift_eV": {"r²SCAN": -2.24, "HSE06": -2.25, "PBEsol": -2.15}, "agreement_between_methods": "The three methods agree on the sign. They span 0.10 eV, or 5% of their mean size.", "parts_in_r²SCAN_eV": {"initial_state": -1.86, "screening": -0.38}, "alignment_and_images_included_in_r²SCAN_eV": -0.68, "reference_sites_in_r²SCAN": [{"neighbours": "2 Si at 1.61 to 1.62 Å", "Bader_charge_e": -1.62}]}], "structure_in_r²SCAN": {"shape": "One F lies between the sites, with 1 Si at 1.72 Å. A 2-fold site of O is empty, 1.58 Å from the F. Of the host's other atoms, these have drawn together: Si–Si from 3.06 to 2.41 Å.", "largest_force_eV_per_Å": 0.02, "triplet_above_the_closed_shell_at_this_structure_and_k_point_eV": 4.8, "nearest_and_most_shifted_atoms": {"columns": "atom, x, y and z (Å from the defect's middle), Bader charge (e), and initial-state shift (eV; F 1s, O 1s and Si 2p) from its own site in the perfect crystal, or for one of the defect's own atoms from its reference", "rows": ["F1 0.329 0.720 -0.039 -0.89 -6.75", "Si2 -0.891 -0.192 -0.828 +2.87 -1.37", "Si3 0.045 -1.987 0.476 +2.08 -1.56", "O4 -2.083 0.811 -0.218 -1.61 -1.56", "O5 -2.016 -1.290 -1.576 -1.61 -1.86", "O6 -0.362 0.404 -2.322 -1.61 -1.54", "O7 1.519 -1.768 1.213 -1.62 -1.02", "O8 -0.866 -2.558 1.733 -1.62 -1.02", "O9 2.863 1.111 -0.477 -1.61 -0.83", "O10 1.728 1.775 1.912 -1.61 -0.80", "O11 -0.844 2.534 1.489 -1.61 -1.00", "O12 0.213 -3.278 -0.526 -1.62 -1.08", "Si13 0.237 1.922 2.516 +3.23 -0.75", "O14 0.243 2.975 -1.803 -1.61 -0.85", "Si15 2.682 2.213 0.683 +3.23 -0.66", "Si16 -2.213 2.078 0.750 +3.23 -1.02", "Si17 -2.196 -2.299 -2.791 +3.22 -1.08"]}, "references": {"F_O(+1)": "One F lies on a 2-fold site of O, with 2 Si at 1.74 to 1.77 Å."}, "primitive_cell_Å": ["4.9192 0.0000 0.0000", "-2.4596 4.2602 0.0000", "0.0000 0.0000 5.4160"], "supercell_matrix": [[-2, 1, 0], [-2, -3, 0], [2, 1, 2]], "nearest_image_Å": 13}, "run_times": ["r²SCAN relaxation in VASP, with core levels and a triplet's single point, 2 runs (144 atoms): 829 to 1,418 s each on 16 vCPUs (AMD EPYC).", "r²SCAN relaxation of the perfect cell in VASP, with core levels and Bader charges (144 atoms): 271 s on 16 vCPUs (Intel Xeon).", "r²SCAN single point in VASP, and its Bader charges in critic2, 3 runs (144 atoms): 191 to 254 s each on 16 vCPUs (AMD EPYC).", "r²SCAN single points without a core hole and with each, in VASP, from a semilocal warm-up, 4 runs (144 atoms): 193 to 687 s each on 16 vCPUs (AMD EPYC, Intel Xeon).", "HSE06 single point without a core hole, in VASP, from a semilocal warm-up, 3 runs (144 atoms): 603 to 717 s each on 16 vCPUs (AMD EPYC).", "HSE06 single point with a core hole, in VASP, from a semilocal warm-up, 6 runs (144 atoms): 465 to 1,044 s each on 16 vCPUs (AMD EPYC, Intel Xeon).", "PBEsol single points without a core hole and with each, in VASP, from a semilocal warm-up, 4 runs (144 atoms): 118 to 384 s each on 16 vCPUs (AMD EPYC).", "PBEsol single point without a core hole, in VASP, from a semilocal warm-up (144 atoms): 74 s on 16 vCPUs (Intel Xeon)."]}